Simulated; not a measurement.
{"material": "amorphous In₇₂Ga₁₈Zn₁₀ oxide", "nominal_atomic_percent": {"Ga": 7.35, "In": 29.39, "O": 59.18, "Zn": 4.08}, "how_its_cells_were_made": "The learned potential PET-MAD-S 1.6 cooled 6 melts of about 100 atoms (starting temperature 3200 to 3400 K) at 71 to 210 K/ps, with its pressure corrected to DFT's, to 45% of their starting temperature, and then to 300 K in a few ps. VASP, in r²SCAN+rVV10 without spin, then relaxed each glass's atoms and volume at 0 K. Springs kept the hot anions from pairing. So fast a quench leaves more disorder than a real glass has, and the composition may really crystallise or unmix.", "cell": "Number 3 of 6. One cell's values scatter about the glass's.", "atoms_in_the_cell": {"Ga": 8, "In": 30, "O": 61, "Zn": 4}, "structure": {"method": "A learned potential's quench, last relaxed in r²SCAN+rVV10 by our DFT code.", "cubic_cell_side_angstrom": 10.962, "positions_angstrom": {"Ga": [[3.99, 1.75, 3.84], [4.67, 10.84, 1.73], [1.63, 3.35, 10.34], [1.29, 7.9, 1.36], [3.92, 6.03, 10.86], [6.86, 3.86, 10.38], [1.18, 1.53, 6.1], [5.06, 1.99, 6.55]], "In": [[1.12, 6.88, 9.44], [4.13, 10.19, 5.58], [1.63, 7.37, 4.9], [1.4, 10.22, 3.4], [7.11, 0.37, 3.89], [3.93, 8.97, 10.32], [9.35, 5.74, 10.96], [4.23, 1.21, 9.32], [1.65, 10.9, 10.91], [6.63, 7.26, 5.11], [9.87, 10.72, 5.35], [1.06, 5.17, 2.24], [7.79, 3.61, 5.48], [6.92, 10.14, 7.48], [10.29, 4.15, 8.32], [9.09, 3.09, 2.24], [7.22, 0.75, 10.66], [0.18, 4.73, 5.13], [4.41, 3.33, 1.4], [5.33, 4.54, 7.86], [4.16, 5.0, 4.6], [6.88, 7.11, 9.06], [9.76, 10.73, 1.49], [9.83, 7.32, 7.04], [9.31, 9.2, 9.68], [6.83, 5.36, 2.52], [6.83, 8.5, 1.3], [9.54, 8.01, 3.52], [1.55, 9.93, 7.57], [4.34, 7.49, 7.31]], "O": [[5.4, 0.87, 4.99], [10.79, 3.57, 3.42], [6.05, 2.3, 9.89], [7.94, 0.08, 5.88], [2.64, 1.79, 10.6], [4.98, 7.53, 0.73], [8.92, 10.25, 3.41], [8.65, 7.71, 5.4], [3.33, 6.99, 9.32], [8.04, 7.37, 10.76], [3.96, 2.89, 7.96], [8.66, 1.51, 1.05], [7.46, 7.38, 2.94], [2.63, 6.43, 1.31], [8.27, 0.14, 8.91], [3.48, 4.25, 10.78], [4.73, 5.16, 2.52], [0.47, 0.97, 4.48], [0.64, 6.35, 6.46], [2.86, 10.43, 9.14], [1.05, 3.3, 6.47], [0.76, 0.53, 1.82], [6.27, 6.36, 7.19], [10.03, 6.19, 8.88], [8.0, 2.33, 3.88], [2.8, 8.61, 6.39], [10.76, 8.89, 2.0], [3.32, 10.93, 3.76], [1.41, 4.76, 9.04], [5.21, 0.43, 7.6], [3.75, 5.47, 6.77], [8.24, 8.44, 8.07], [5.17, 1.56, 2.31], [10.87, 6.42, 3.64], [10.59, 10.69, 10.36], [0.66, 3.6, 0.94], [8.56, 4.15, 9.81], [2.13, 5.35, 4.19], [6.01, 9.93, 2.63], [0.23, 9.11, 4.96], [6.56, 3.75, 1.2], [0.23, 6.47, 0.52], [9.42, 4.46, 6.42], [2.22, 8.28, 3.07], [4.14, 3.01, 5.21], [1.66, 8.61, 10.67], [0.12, 8.57, 8.33], [6.66, 5.11, 4.61], [5.72, 8.94, 6.11], [3.18, 10.01, 1.15], [5.81, 5.35, 9.77], [4.58, 7.11, 4.46], [2.63, 0.5, 6.48], [8.12, 9.87, 0.42], [5.31, 10.8, 10.84], [2.88, 2.83, 2.79], [10.93, 0.41, 7.15], [8.82, 5.09, 1.9], [0.12, 2.52, 9.27], [6.52, 3.08, 6.97], [5.46, 8.64, 8.84]], "Zn": [[3.96, 7.22, 2.6], [1.07, 2.28, 2.56], [2.46, 4.16, 7.47], [10.05, 1.0, 8.89]]}}, "density": {"method": "The volume that VASP's r²SCAN+rVV10 gave after the learned potential's quench.", "known_error": "It was 4% from the measured density (root mean square) in 45 oxide glasses and dense films.", "g_per_cm3": 6.61}, "thermal_conductivity": {"method": "Calculated by the harmonic theory of Allen and Feldman, in r²SCAN+rVV10 without spin, by our plane-wave PAW DFT code. That relaxed the cell's atoms again at its volume, to 0.003 eV/Å, and found its force constants by perturbation theory, at 500 eV and Γ. They were interpolated to 4×4×4 wavevectors, with the long-ranged forces of the Born charges. A mode's diffusivity sums its couplings to the others by the heat flux, and we gave that sum's delta function a Gaussian's standard deviation of 0.97 meV, which is four spacings of the lower half of the modes. The modes have Bose–Einstein statistics, and the structure is frozen at every temperature. Anharmonicity, the long free paths of sound waves, any electrons' heat and a film's interfaces are left out.", "known_error": "It usually reads low, and it failed its check on films. For about 55 bulk oxide glasses at room temperature, it gave a median 0.8 of the measured value, and 0.65 to 1.1 for eight in ten. About a quarter of those were measured as diffusivities, which we multiplied by our own heat capacities. For 19 oxide and nitride films the median was 0.8 too, but that range was 0.5 to 1.6, and it predicted the changes between one laboratory's films no better than assuming none. In–Zn and In–Ga–Zn oxides read 0.45 to 0.75, and no oxide of Hf or Zr could be checked. Other temperatures are nearly unchecked, and the cold values can be much lower still, as Si₃N₄'s was at 100 K.", "cautions": ["Some of these results are doubtful; see the notes after them."], "at_300_k_w_per_m_k": 0.794, "along_x_y_and_z_at_300_k_w_per_m_k": [0.774, 0.837, 0.772], "by_temperature_w_per_m_k": {"100 K": 0.438, "150 K": 0.581, "200 K": 0.68, "250 K": 0.748, "300 K": 0.794, "400 K": 0.85, "500 K": 0.879, "600 K": 0.897}, "notes_on_the_results": {"cautions": ["In this cell, the Bragg reflections are near or over our limit for a glass, so there may be some crystalline order."]}}, "dielectric_response": {"method": "Perturbation theory in r²SCAN+rVV10 by our DFT code, on a shifted 2×2×2 mesh, with the ions' part from the harmonic modes at Γ. One soft mode can dominate that part in a cell.", "known_error": "These weren't themselves checked against measurements. In 356 oxide cells both constants were a median 2% above those of a method in VASP, whose static constant erred by about 25% against measured oxides. That one was 1.6 to 1.8 times too high for five of nine films with much La or Zr, and only 0.4 to 0.6 of the four highest measured constants, those of Nb₂O₅, SrTa₂O₆, LaLuO₃ and a bismuth borate.", "electronic_dielectric_constant": 4.42, "static_dielectric_constant": 15.2, "mean_born_charges_e": {"Ga": 2.96, "In": 3.25, "O": -2.13, "Zn": 2.19}}, "notes_on_the_results": {"remarks": ["1 of the 6 melts showed Bragg peaks at first, and ended amorphous only when cooled again, faster."]}, "run_times": ["r²SCAN+rVV10 relaxation, perturbation theory with a field and Allen–Feldman sums in our DFT code (103 atoms): 662 s on 16 vCPUs (AMD EPYC)."]}